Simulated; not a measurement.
{"formula": "RbWBr6", "space_group": "C2/c", "property": "magnetic ordering temperature, exchange couplings and magnons", "method": {"name": "r²SCAN+U+rVV10 (U = 3 eV on W) fit to collinear orders' energies, with a classical Monte Carlo", "program": "The DFT code and UppASD 6.0.2", "known_error": "On oxides and fluorides with a U it was mostly too low, and came within a quarter of the measured ordering temperature for 7 of 9 in our first test but only 1 of 11 in a second, where it gave 0.1 to 2 times the measured one, and it was far too high for a ferromagnetic iodide."}, "notes": ["These values belong to the calculated collinear order, which may well not be the real one, and another order would have others.", "The couplings are from the energies of collinear orders, with the relaxed crystal held. 13 runs were made, in cells of up to 32 atoms. The k-meshes have 24 to 50 points.", "The model leaves out anisotropy, which can hold a collinear order against a small gain.", "The Curie–Weiss temperature is much rougher than an ordering temperature, and can have the wrong sign where couplings compete.", "A coupling's neighbours are the number of such pairs that an atom of its first site has, on average.", "With the same couplings, quantum spins S would have mean-field and Curie–Weiss temperatures (S + 1)/S times as large as these classical ones.", "With a U the couplings and magnons may still be too strong. Classical spins order too low, which can hide that in the temperature.", "The values leave out spin–orbit coupling.", "The remaining notes are on the crystal's structure and ground state.", "The magnetic orders were compared without spin–orbit coupling, which is strong on W, and can change which is lowest.", "r²SCAN+U+rVV10 can choose the wrong magnetic order, or give one to a crystal that really has none."], "caution": "Some of these results are doubtful; see the notes after them.", "values": {"curie_temperature_K": null, "mean_field_temperature_K": null, "curie_weiss_temperature_K": 1.1, "model_keeps_the_order": false, "magnon_bandwidth_meV": null, "mean_spins_with_what_they_induce_μB": {"W": 1.0}, "chief_couplings": [{"pair": "W–W", "distance_Å": 6.53, "neighbours": 2, "J_meV": 0.24}, {"pair": "W–W", "distance_Å": 6.95, "neighbours": 2, "J_meV": -0.26}, {"pair": "W–W", "distance_Å": 6.95, "neighbours": 2, "J_meV": 0.2}, {"pair": "W–W", "distance_Å": 7.08, "neighbours": 4, "J_meV": -0.03}, {"pair": "W–W", "distance_Å": 7.86, "neighbours": 2, "J_meV": 0.03}]}, "structure": {"cell": {"a": 12.279, "b": 6.532, "c": 12.557, "beta": 101.43}, "sites": [["Rb", "4e", 0, 0.0852, 0.25], ["W", "4c", 0.25, 0.25, 0], ["Br", "8f", 0.0753, 0.4017, 0.8952], ["Br", "8f", 0.1462, 0.0665, 0.5331], ["Br", "8f", 0.211, 0.4076, 0.1711]], "relaxed_in": "r²SCAN+U+rVV10 (U = 3 eV on W)", "starting_structure": "a guess, made by putting other elements into another crystal's structure, and relaxing or resizing it with learned potentials"}, "ground_state": {"method": "r²SCAN+U+rVV10", "program": "dft", "energy_above_hull_meV_per_atom": 2, "magnetic_order": "ferromagnetic", "kind_of_order_is_decided_in_this_method": false}, "notes_on_the_results": {"notes": ["They are fitted to E = −Σ J e·e over pairs of unit vectors, so a positive J favours parallel spins. There are 5 couplings, out to 7.9 Å, which take in those of longer bonds. The fit misses the energies by 0.01 meV per spin, where those energies span 0.67 meV per spin. One of the orders lies 0.25 meV per spin below the calculated order.", "All of one atom's couplings add up to: W +0.30 meV.", "Cooled in UppASD, the model ends in another collinear order, 0.24 meV per spin below this order. That gain is 62.2% of the cooled state's energy. In that state the W–W pairs at 6.95 Å that are parallel in this order have a mean cosine of −1.00, and the W–W pairs at 7.08 Å that are parallel in this order have a mean cosine of −1.00.", "In a classical Monte Carlo (UppASD) the cooled state orders at 1.5 K, against 3.0 K in mean field. Since that state isn't the collinear order that was calculated, neither of its temperatures is given as a value.", "The remaining notes are on the crystal's structure and ground state.", "The magnetic order is undecided, since the lowest states are too close to rank with confidence.", "The gap depends on the order: in r²SCAN+U+rVV10 and on the same k-points, another state, with opposed spins and no net moment, has a gap that is 0.20 eV wider.", "The gap in r²SCAN+U+rVV10 may be too narrow, but a U on Mo or W can also open a gap in a crystal that is really a metal."]}, "run_times": {"this_property": ["r²SCAN+U+rVV10 single point, 13 runs (spin-polarised): from 14 s (16 atoms, 50 k-points) to 74 s (32 atoms, 24 k-points) on 16 vCPUs (Intel Xeon), summing to 9.4 min.", "UppASD, classical Heisenberg Monte Carlo temperature scan with the model's ground state (2 spins and 12 couplings per cell, supercells of some thousands of spins): 18 s on 16 vCPUs (Intel Xeon).", "Together these used 2.6 vCPU-hours."]}}